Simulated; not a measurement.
{"formula": "Ga2GeSe", "space_group": "I-42d", "property": "lattice thermal conductivity", "of": {"temperature_K": 600}, "method": {"name": "the phonons' Boltzmann equation with three-phonon, four-phonon and isotope scattering, and wave-like tunnelling between branches, on forces from r²SCAN", "program": "The DFT code, phono3py 4.13 and FourPhonon 1.3, with our own scripts for the force constants", "known_error": "In our test of r²SCAN near 300 K on 44 crystals that are bonded in three dimensions, it lay typically 13% above single crystals' measured values and 50% above polycrystals', and one in ten was off by a factor of 2."}, "notes": ["The crystal is taken as perfectly ordered, and any mixing of its elements on one kind of site, as in a solid solution, would usually lower the conductivity, and greatly if their masses differ widely.", "The conductivity is a mean over directions, for the perfect lattice as it is at 0 K, whether or not that survives to this temperature.", "The force constants were fitted to the forces in 140 randomly displaced supercells, with Born charges found by perturbation theory with r²SCAN.", "The strongest bonds set the cubic forces' share, which says little of a loosely held atom.", "The carriers' medians are weighted by the heat that each mode carries, and that of the free path needn't be the product of the other two. These medians follow whichever modes still carry the heat, so more scattering can raise them.", "Branches are counted from the lowest at each wavevector.", "The phonons' mesh has 1,210 wavevectors, and a listed mode's share of the heat is that of all its equivalent wavevectors together. The modes nearest Γ also stand for the longer waves that the mesh misses, so their shares, and those of the lowest frequencies, depend on the mesh. The four-phonon rates are sampled at random, so the lifetime and share of a mode that is scattered mostly that way can be far off.", "Tunnelling between branches is in the conductivity, and is left out of the shares of the heat and of the medians. Tunnelling isn't calculated again for any figure in grains, with one isotope or without four-phonon scattering.", "The grains' walls are taken to scatter every phonon.", "Wavevectors q are in the reciprocal axes of the conventional cell."], "structure": {"cell": {"a": 5.728, "c": 11.579}, "sites": [["Ga", "8d", 0.2283, 0.25, 0.125], ["Ge", "4a", 0, 0, 0], ["Se", "4b", 0, 0, 0.5]], "relaxed_in": "r²SCAN", "starting_structure": "a calculated one from the Alexandria database"}, "values": {"conductivity_W_per_m_K": 4.5, "conductivity_by_axis_W_per_m_K": {"a": 4.5, "b": 4.5, "c": 4.5}, "isotopically_pure_conductivity_W_per_m_K": 4.6, "conductivity_in_100_nm_grains_W_per_m_K": 3.0, "lattice_thermal_diffusivity_mm2_per_s": 2.6, "isochoric_heat_capacity_MJ_per_m3_K": 1.72, "heat_carriers": {"median_free_path_nm": 39, "median_speed_km_per_s": 2.2, "median_lifetime_ps": 17, "percent_of_heat_capacity_that_carries_half_the_heat": 1.4}, "frequency_below_which_heat_is_carried_cm-1": {"50%": 47, "90%": 111}, "percent_of_heat_by_frequency_cm-1": {"0 to 20": 12, "20 to 40": 26, "40 to 60": 31, "60 to 80": 11, "80 to 100": 7, "100 to 120": 4, "120 to 140": 4, "over 140": 4}, "percent_of_heat_by_branch": {"1": 33, "2": 20, "3": 23, "4": 2, "5": 2, "6": 3, "7 to 24": 17}, "modes_that_carry_the_most_heat": [{"branch": 3, "at": "q = (1/11, 0, 0)", "equivalent_wavevectors": 4, "frequency_cm-1": 22, "speed_km_per_s": 4.2, "lifetime_ps": 98, "percent_of_heat": 5.2}, {"branch": 1, "at": "q = (1/11, 0, 1/5)", "equivalent_wavevectors": 8, "frequency_cm-1": 17, "speed_km_per_s": 2.2, "lifetime_ps": 190, "percent_of_heat": 4.9}, {"branch": 3, "at": "q = (1/11, 0, 1/5)", "equivalent_wavevectors": 8, "frequency_cm-1": 36, "speed_km_per_s": 4.5, "lifetime_ps": 24, "percent_of_heat": 2.5}, {"branch": 3, "at": "q = (0, 0, 1/5)", "equivalent_wavevectors": 2, "frequency_cm-1": 25, "speed_km_per_s": 4.3, "lifetime_ps": 78, "percent_of_heat": 2.4}, {"branch": 1, "at": "q = (1/11, 1/11, 0)", "equivalent_wavevectors": 4, "frequency_cm-1": 15, "speed_km_per_s": 2.0, "lifetime_ps": 190, "percent_of_heat": 2.0}, {"branch": 1, "at": "q = (1/11, 0, 0)", "equivalent_wavevectors": 4, "frequency_cm-1": 15, "speed_km_per_s": 2.8, "lifetime_ps": 71, "percent_of_heat": 1.7}, {"branch": 2, "at": "q = (1/11, 0, 0)", "equivalent_wavevectors": 4, "frequency_cm-1": 16, "speed_km_per_s": 2.9, "lifetime_ps": 65, "percent_of_heat": 1.6}, {"branch": 3, "at": "q = (1/11, 1/11, 0)", "equivalent_wavevectors": 4, "frequency_cm-1": 35, "speed_km_per_s": 4.5, "lifetime_ps": 29, "percent_of_heat": 1.5}], "heat_capacity_weighted_anharmonic_linewidth_percent_of_frequency": 2.8, "cubic_forces_at_classical_thermal_displacements_percent_of_harmonic": 26, "four_phonon_percent_of_heat_carrying_phonons_scattering": 17, "tunnelling_percent_of_conductivity": 5}, "ground_state": {"method": "r²SCAN", "program": "dft", "energy_above_hull_meV_per_atom": 0, "magnetic_order": "none"}, "notes_on_the_results": {"notes": ["The conductivity would be 22% higher without four-phonon scattering, and unchanged in the relaxation-time approximation.", "Our own correction for the longest sound waves, which phono3py's mesh samples poorly, gives 11% of the conductivity.", "A separate calculation of its harmonic spectrum, by frozen waves, found no imaginary mode at its own wavevectors.", "The remaining notes are on the crystal's structure and ground state.", "At its size, the gap in r²SCAN is typically 20 to 40% too narrow, by our tests, and can be under half the real one."]}, "run_times": {"this_property": ["Drawing of randomly displaced supercells: 1 s on 4 vCPUs (Intel Xeon).", "r²SCAN single point, 80 runs: from 9 s (32 atoms, 12 k-points) to 21 s (40 atoms, 16 k-points) on 16 vCPUs, summing to 17 min.", "r²SCAN single point, 64 runs: from 15 s (24 atoms, 9 k-points) to 39 s (24 atoms, 18 k-points) on 4 vCPUs, summing to 28 min.", "r²SCAN DFPT permittivity and Born charges with their ground state (8 atoms, 147 k-points, 147-point k-mesh for the density and further k-points of its own for the field's response): 59 s on 16 vCPUs (AMD EPYC).", "phono3py and FourPhonon, phonon Boltzmann transport with three-phonon scattering and randomly sampled four-phonon processes, after a fit of force constants to given forces (8 atoms, 1,210 three-phonon q-points): 2.9 min on 16 vCPUs (Intel Xeon).", "Together these used 7.4 vCPU-hours."]}}